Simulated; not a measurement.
{"molecule": "Pt(CO)3(PMe3)", "what": "The cross section and rate for the ionisation of tricarbonyl(trimethylphosphine)platinum by electrons, with its polarisability, in the gas", "formula": "C6H9O3PPt", "ligands": {"CO": "carbonyl", "PMe3": "trimethylphosphine"}, "about": "Each species is calculated as one molecule in vacuum, in its lowest form found. Molecules are chosen to fill series, and some have never been made.", "series": ["The ions of M(CO)3(PMe3), in the gas", "The ions of Pt(CO)3L (L neutral), in the gas", "The ions of Pt(CO)ₙ(PMe3), in the gas"], "method": {"structure": "The lowest form found of the neutral, a singlet, from starts that the learned potential OrbMol-v2 proposed. It was relaxed in ωB97X-D3(BJ), in PySCF.", "cross_section": "The binary-encounter-Bethe (BEB) model of Kim and Rudd (Phys. Rev. A 50, 3954), a formula with no fitted constant, on the binding and kinetic energies of Hartree–Fock orbitals from PySCF 2.15.1. Those are in def2-TZVP. The level with the largest share (98%) of the orbital that ωB97X-D3(BJ)'s ion lacks is moved to ωB97M-V's vertical ionisation energy, as is any that lies above that, and the others keep Hartree–Fock's energies, which are often too deep. The rates depend strongly on those levels, so they're rougher than the peak. It's the total over all the ions that a collision gives, but leaves out excitation followed by autoionisation. Orbitals of like energies are listed together. Atoms beyond Ne have that basis uncontracted, and SBKJC core potentials, after Huo and Kim (Chem. Phys. Lett. 319, 576). Ionisation from those cores is left out.", "on_G₀W₀'s_levels": "The same sum, on ωB97X-D3(BJ)'s orbitals in that basis, with their binding energies from PySCF's G₀W₀ (density-fitted, by analytic continuation), and with no level moved. Each estimates a band of the photoelectron spectrum, without spin–orbit coupling, though beyond about 20 eV a real band often breaks up into satellites. Levels that DFT puts deeper than 40 eV only keep DFT's energies, and are marked so. A level's make-up is Löwdin's, in the free atoms' orbitals.", "dipole_and_polarisability": "ωB97M-V without its VV10 term, in PySCF, with all electrons in x2c-TZVPPall and diffuse functions. The polarisability is the electronic part alone, from the dipole in small static fields."}, "checks_against_measurements": ["On 1 measured peak cross section of a transition metal's compound, BEB on Hartree–Fock's levels is off by 0.30 Å² (2.0%), but that is too few to judge. BEB on G₀W₀'s levels is off by 9.7%.", "The rates, and the cross sections away from the peak, aren't checked.", "On 23 measured first photoelectron bands of transition metals' compounds (mostly closed shells), G₀W₀ is off by a mean of 0.25 eV (2.6%) and at most 0.7 eV, which passes the limit of 5% that was set beforehand. Their deeper levels aren't checked.", "On 16 measured polarisabilities (of hydrides, halides, three metallocenes and OsO4), ωB97M-V is off by a mean of 0.31 Å³ (3.6%), which passes the limit of 6% that was set beforehand, as do its trends. It had no case like this one, so this counts as unchecked."], "vertical_ionisation_energy_eV": {"ωB97M-V": 7.7, "PBE0-D3(BJ)": 7.7, "r²SCAN-D4": 7.69, "B2GP-PLYP-D3(BJ)": 7.81}, "Hartree–Fock_orbitals_[binding_eV,kinetic_eV,electrons]": [[8.1, 39.8, 2, "moved to the ionisation energy"], [9.4, 52.2, 4], [12.1, 57.6, 4], [13.4, 39.2, 2], [13.5, 31.9, 4], [15.2, 27.6, 2], [15.7, 27.1, 4], [16.5, 24.7, 4], [17.0, 30.5, 2], [17.1, 45.3, 2], [17.1, 52.0, 10], [18.1, 52.7, 4], [18.9, 49.8, 2], [20.5, 24.5, 2], [21.6, 68.2, 4], [22.1, 58.7, 2], [26.1, 33.6, 4], [28.7, 24.6, 2], [40.6, 77.5, 6], [71.3, 63.8, 6], [121.3, 49.0, 2], [307.8, 436.1, 12], [561.6, 794.4, 6]], "BEB_cross_section_Å²": {"8 eV": 0.0619, "10 eV": 0.619, "12 eV": 1.47, "15 eV": 3.19, "20 eV": 7.6, "30 eV": 15.6, "50 eV": 22.7, "70 eV": 24.7, "100 eV": 24.6, "200 eV": 20.2, "500 eV": 12.2, "1000 eV": 7.47}, "its_peak": {"eV": 82, "Å²": 24.9}, "BEB_rate_coefficient_for_Maxwellian_electrons_m³_per_s": {"kT = 2 eV": {"value": 8.2e-16, "with_the_methods'_highest_and_lowest_ionisation_energies": [7.9e-16, 8.3e-16]}, "kT = 3 eV": {"value": 5.2e-15, "with_the_methods'_highest_and_lowest_ionisation_energies": [5.1e-15, 5.2e-15]}, "kT = 5 eV": {"value": 3e-14, "with_the_methods'_highest_and_lowest_ionisation_energies": [3e-14, 3e-14]}, "kT = 10 eV": {"value": 1.6e-13, "with_the_methods'_highest_and_lowest_ionisation_energies": [1.6e-13, 1.6e-13]}}, "on_G₀W₀'s_levels": {"G₀W₀_levels_[binding_eV,kinetic_eV,electrons,make-up]": [[7.6, 41.7, 2, "26% Pt 5d, 26% P 3p"], [8.4, 52.8, 4, "47% Pt 5d"], [10.4, 58.8, 4, "75% Pt 5d"], [12.0, 39.9, 2, "42% Pt 5d, 23% P 3p"], [12.4, 31.9, 4, "53% C 2p"], [14.2, 28.3, 2, "59% C 2p, 39% H 1s"], [14.6, 28.1, 4, "58% C 2p, 34% H 1s"], [15.3, 27.2, 4, "56% C 2p, 27% H 1s"], [15.4, 52.4, 16, "52% O 2p, 29% C 2p"], [15.7, 28.0, 2, "51% C 2p, 24% H 1s"], [16.3, 54.8, 2, "45% O 2p, 21% C 2p"], [18.4, 28.9, 2, "32% C 2p, 24% P 3s"], [18.5, 66.8, 4, "43% O 2p, 25% C 2s"], [18.9, 50.0, 2, "29% C 2s, 22% O 2p"], [22.9, 34.4, 4, "52% C 2s, 36% H 1s"], [24.8, 24.1, 2, "40% C 2s, 25% P 3s"], [34.3, 78.6, 6, "57% O 2s"], [63.9, 64.5, 6, "98% Pt 5p", "DFT's"], [109.8, 50.3, 2, "96% Pt 5s", "DFT's"], [281.5, 435.5, 12, "99% C 1s", "DFT's"], [524.9, 793.7, 6, "100% O 1s", "DFT's"]], "BEB_cross_section_Å²": {"8 eV": 0.0811, "10 eV": 0.99, "12 eV": 2.22, "15 eV": 4.62, "20 eV": 10.7, "30 eV": 19.9, "50 eV": 27.5, "70 eV": 29.3, "100 eV": 28.8, "200 eV": 23.3, "500 eV": 13.9, "1000 eV": 8.49}, "its_peak": {"eV": 77, "Å²": 29.4}, "BEB_rate_coefficient_for_Maxwellian_electrons_m³_per_s": {"kT = 2 eV": 1.2e-15, "kT = 3 eV": 7.6e-15, "kT = 5 eV": 4.2e-14, "kT = 10 eV": 2.1e-13}, "agreement": "Its first level, at 7.61 eV, is 1% below ωB97M-V's vertical ionisation energy without its spin–orbit shift. Its peak is 18% above that on Hartree–Fock's levels, and its rate at kT = 3 eV is 46% above theirs."}, "in_ωB97M-V": {"dipole_moment_D": 4.64, "mean_polarisability_Å³": 22.0}, "atoms_in_ωB97X-D3(BJ)_Å": "Pt 0.000 0.000 0.000; C -1.305 1.392 0.424; O -2.073 2.183 0.721; C 1.800 0.703 -0.292; O 2.868 1.090 -0.419; C -0.597 -1.199 -1.423; O -0.949 -1.939 -2.220; C 1.798 -1.452 2.663; P 0.146 -1.321 1.912; C -0.882 -0.793 3.317; C -0.332 -3.065 1.709; H 2.152 -0.446 2.932; H 1.786 -2.089 3.561; H 2.496 -1.874 1.924; H -1.937 -0.780 3.006; H -0.764 -1.464 4.183; H -0.599 0.230 3.605; H -1.373 -3.114 1.358; H 0.308 -3.527 0.945; H -0.238 -3.624 2.653", "run_times": ["ωB97X-D3(BJ) relaxations of a neutral species, with its vibrations, and its single points in four functionals and with spin–orbit coupling, and its ions at that structure, its Hartree–Fock orbitals and its dipole in small fields, in PySCF (20 atoms): 1,042 s on 16 vCPUs (AMD EPYC).", "ωB97X-D3(BJ) single points of a neutral and its cation, with the neutral's Hartree–Fock orbitals and G0W0 levels, in PySCF (20 atoms): 248 s on 16 vCPUs (Intel Xeon)."]}